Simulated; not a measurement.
{"formula": "LiLa2US6", "space_group": "P2_1/c", "property": "relaxed structure and formation energy", "method": {"name": "r²SCAN", "program": "dft", "known_error": "On compounds of Pa to Cm in our tests, with or without rVV10, it missed over 50 measured formation enthalpies by 0.07 to 0.08 eV per atom and 147 volumes by 2.2% on average. Its competing phases and elements may have used any of our builds. Put on one zero, their energies agreed within 0.13 meV per atom in nine of ten, but about one magnetic run in fifty ended in another state."}, "notes": ["A learned potential took the relaxation's first steps, and DFT finished it. No distortion of lower symmetry was looked for, except any that an order of spins or orbitals brings, so the crystal may be unstable against one.", "The values with spin–orbit coupling rest on a further run, with no atom moved and the spins started along c. All the others leave it out. With Pa to Cm we haven't tested the coupling's effect on the formation energy against measurement, and it can differ much between functionals and between programs.", "The hull is built from a list of measured and predicted phases of these elements, in the same method. Most of those were relaxed by a learned potential and then loosely by DFT, which in a few left the potential's cell as it was.", "In our tests the cohesive energies of Th to Cm missed by up to 1 eV per atom.", "A label such as S1 counts that element's sites, in the structure's order.", "The formation energy is relative to bcc Li, double hcp La, α-U and orthorhombic S₈.", "Our list of phases has no other structure of this formula, so none was compared.", "A partly filled 5f shell has several states in r²SCAN, and a calculation can end in one that is up to 0.1 eV per atom above the lowest, with another gap and another ranking of the magnetic orders.", "The moments on uranium are the spins alone, without the orbital moment, which opposes the spin and is usually as large or larger. The real moments on uranium, and their order, may be quite different, or they may vanish.", "Uranium has no stable isotope, so this crystal is radioactive.", "Its gap is called direct or indirect in the zone of the magnetic cell, which is twice as large as the crystal's primitive cell and folds its bands. r²SCAN puts the filled 5f levels of uranium too high and the empty ones too low, so the real gap may be much wider than r²SCAN's.", "With spin–orbit coupling a gap in r²SCAN is usually too narrow, so it needn't be nearer the real one than the gap without.", "r²SCAN can choose the wrong magnetic order, or give one to a crystal that really has none."], "caution": "Some of these results are doubtful; see the notes after them.", "structure": {"cell": {"a": 6.682, "b": 7.344, "c": 11.56, "beta": 123.26}, "sites": [["Li", "2a", 0, 0, 0], ["La", "4e", 0.2118, 0.0937, 0.7462], ["U", "2d", 0.5, 0, 0.5], ["S", "4e", 0.1235, 0.1831, 0.4414], ["S", "4e", 0.259, 0.6934, 0.4363], ["S", "4e", 0.3738, 0.04, 0.2461]], "relaxed_in": "r²SCAN", "before_relaxation": {"source": "a calculated one from the Alexandria database", "space_group": "P2_1/c", "cell": {"a": 6.688, "b": 7.335, "c": 11.545, "beta": 123.12}, "sites": [["Li", "2a", 0, 0, 0], ["La", "4e", 0.2103, 0.0942, 0.7453], ["U", "2d", 0.5, 0, 0.5], ["S", "4e", 0.1243, 0.1836, 0.4413], ["S", "4e", 0.2572, 0.6939, 0.4352], ["S", "4e", 0.3755, 0.0405, 0.2462]]}}, "values": {"formation_energy_eV_per_atom": -2.077, "energy_above_hull_meV_per_atom": 12, "cohesive_energy_eV_per_atom": 5.34, "band_gap_eV": 1.39, "gap_is_direct": false, "least_direct_gap_eV": 1.41, "density_g_per_cm3": 5.01, "volume_Å3_per_atom": 23.72, "magnetic_order": "antiferromagnetic", "kind_of_order_is_decided_in_this_method": true, "net_moment_μB_per_formula_unit": 0.0, "formation_energy_with_spin_orbit_eV_per_atom": -2.088, "band_gap_with_spin_orbit_eV": 1.19, "dimensions_of_bonding": 3, "is_polar": false, "nearest_neighbours_Å": {"Li–S": 2.57, "U–S": 2.59, "La–S": 2.89}, "neighbours": {"Li": "6 S (2 at 2.57, 2 at 2.64 and 2 at 2.68 Å) [LiS₆ octahedron, angles 86 to 94°]", "La": "8 S at 2.89 to 3.50 Å [1 more S at 4.08 Å]", "U": "6 S (4 at 2.59 and 2 at 2.63 Å) [US₆ octahedron]", "S1": "1 U at 2.59 Å, 1 Li at 2.68 Å and 3 La (1 at 2.92, 1 at 3.10 and 1 at 3.30 Å)", "S2": "1 U at 2.63 Å, 1 Li at 2.64 Å and 3 La (1 at 2.94, 1 at 3.08 and 1 at 3.50 Å)", "S3": "1 Li at 2.57 Å, 1 U at 2.59 Å and 2 La at 2.89 and 2.90 Å"}, "shortest_distances_of_other_pairs_Å": {"Li–La": 3.82, "La–U": 3.88}, "lowest_mixture_of_other_formulas": [{"formula": "La2US5", "space_group": "Pnma", "share_of_atoms": 0.533, "formation_energy_eV_per_atom": -2.313, "structure_is_from": "the Materials Project"}, {"formula": "Li3US4", "space_group": "P2/c", "share_of_atoms": 0.267, "formation_energy_eV_per_atom": -1.596, "structure_is_by_analogy": true}, {"formula": "LaS2", "space_group": "Pnma", "share_of_atoms": 0.2, "formation_energy_eV_per_atom": -2.15, "structure_is_from": "the Materials Project"}], "energy_above_that_mixture_meV_per_atom": 12}, "notes_on_the_results": {"notes": ["The lowest orders that were compared lie within 1 meV per magnetic atom of each other, so in this method the crystal would order only below about 10 K, if at all, unless other pairs of spins couple more strongly.", "Through its 6 S, Li shares faces with 2 La, edges with 4 La, and corners with 2 La and 6 U. Through its 8 S, La shares faces with 1 Li and 1 U, edges with 2 Li, 4 La and 2 U, and corners with 1 Li, 6 La and 1 U. Through its 6 S, U shares faces with 2 La, edges with 4 La, and corners with 6 Li and 2 La.", "The relaxed crystal is itself among the listed phases, one from Alexandria.", "Its band edges weren't searched for again with spin–orbit coupling, so its gap with that may be too wide."]}, "run_times": {"relaxation_and_ground_state": ["The learned potential PET-OMat, first guess at the structure, which DFT may not use (20 atoms): 9 s on 4 vCPUs (AMD EPYC).", "r²SCAN single point, 6 runs (20 atoms): from 14 s (18 k-points, light settings) to 46 s (24 k-points, spin-polarised) on 4 vCPUs (Intel Xeon), summing to 2.6 min.", "r²SCAN single point, 10 runs (spin-polarised): from 5 s (20 atoms, 18 k-points, light settings) to 81 s (40 atoms, 48 k-points) on 16 vCPUs, summing to 4.4 min.", "r²SCAN relaxation (20 atoms, 24 k-points, spin-polarised, 6 steps): 56 s on 16 vCPUs (AMD EPYC).", "r²SCAN single point with band energies, 3 runs (40 atoms, spin-polarised): from 25 s (9 k-points, bands at 11 k-points) to 1.7 min (48 k-points, bands at 76 k-points) on 16 vCPUs, summing to 2.9 min.", "r²SCAN+SOC single point with band energies (40 atoms, 9 k-points, bands at 11 k-points): 49 s on 16 vCPUs (AMD EPYC).", "Together these used 2.6 vCPU-hours."]}}